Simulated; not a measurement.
{"formula": "Cu3Ge", "space_group": "Pmmn", "property": "orbital make-up of the electronic states", "method": {"name": "r²SCAN, with Löwdin's projections of the states", "program": "our DFT code", "known_error": "In our tests on 61 crystals, our DFT code and VASP agreed within 0.05 eV on a centre and 1 point on a share nine times in ten, but another choice of orbitals often changes a share by 10 to 60% of itself, and typically moves a centre by 0.1 eV, or by 0.3 for an early metal's d and 0.7 for a metal's p."}, "notes": ["Our DFT code projects the states on free atoms' orbitals, made orthogonal by Löwdin's method, and our own script averages over energy, so counts and shares are approximate.", "A shell's centre is the mean energy of the middle 80% of its filled states, over all its element's atoms, and its marks are the means around their 10% and 90% points. Its count includes its share of the bonds, so a formally empty shell has one too.", "Energies are from the Fermi level, and states are counted down to −12 eV, or −17 for Ge 4s and Ge 4p. A shell may have gaps between its marks, so its centre is a mean and needn't be a level. Weight in a distant band can pull a mark far out, and the centre too.", "Densities of states are of both spins, and are converged to about 5%, except beside narrow peaks and in dips. Those at the Fermi level are averaged over about 0.1 eV, so beside a steep edge they take in its tail.", "The rest of the states lies in shells that aren't named, such as most elements' outer s, or in no orbital, as between the atoms. Most metals' empty p shells aren't projected on, so their neighbours' counts and shares take in part of that weight."], "values": {"filled_shells": {"Cu 3d": {"electrons_per_atom": 9.8, "centre_eV": -3.44, "lower_mark_eV": -4.9, "upper_mark_eV": -2.2}, "Ge 4s": {"electrons_per_atom": 1.6, "centre_eV": -9.26, "lower_mark_eV": -11.6, "upper_mark_eV": -1.9}, "Ge 4p": {"electrons_per_atom": 3.5, "centre_eV": -4.35, "lower_mark_eV": -7.2, "upper_mark_eV": -0.8}}, "states_at_the_fermi_level_per_eV_per_atom": 0.26, "mean_states_per_eV_per_atom_in_ranges_from_the_fermi_level": {"−1.5 to 0 eV": 0.35, "−0.3 to 0 eV": 0.26, "0 to 0.3 eV": 0.25, "0 to 1.5 eV": 0.2}, "shares_at_the_fermi_level_percent": {"Ge 4p": 43, "Cu 3d": 29, "Ge 4s": 6, "the rest": 22}, "states_at_the_fermi_level_per_eV_per_atom_of_its_element": {"Cu 3d": 0.1, "Ge 4s": 0.058, "Ge 4p": 0.45}}, "structure": {"origin_choice": 2, "cell": {"a": 4.166, "b": 5.251, "c": 4.522}, "sites": [["Cu", "2a", 0.25, 0.25, 0.1644], ["Cu", "4e", 0.25, 0.0013, 0.6639], ["Ge", "2b", 0.25, 0.75, 0.1757]], "relaxed_in": "r²SCAN", "starting_structure": "a calculated one from the Materials Project"}, "ground_state": {"method": "r²SCAN", "program": "our DFT code", "energy_above_hull_meV_per_atom": 15, "magnetic_order": "none"}, "notes_on_the_results": {"notes": ["Within 1.5 eV of the Fermi level the density of states, per eV and atom and averaged over about 0.1 eV, is highest (0.49) at the lower end of that range. Within 1.5 eV of the Fermi level it is lowest (0.15) at +0.90 eV."]}, "run_times": {"this_property": ["Our DFT code, r²SCAN single point with density of states (8 atoms, 504 k-points, 3,120-point k-mesh for the density of states): 30 s on 16 vCPUs (Intel Xeon)."]}}